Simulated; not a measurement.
{"formula": "RbMnGeBr5", "space_group": "C2/c", "property": "band gap", "method": {"name": "HSE06, without phonons or spin–orbit coupling", "program": "dft", "known_error": "We have no test on such magnets, and in our tests on 44 magnetic insulators of 3d metals HSE06 missed the measured gap by 0.7 eV on average."}, "notes": ["Excitations within a partly filled d shell can absorb light far below this gap.", "Coordinates of k are in the reciprocal axes of the conventional cell.", "The remaining notes are on the crystal's structure and ground state.", "r²SCAN+U+rVV10 can choose the wrong magnetic order, or give one to a crystal that really has none."], "structure": {"cell": {"a": 9.261, "b": 12.416, "c": 10.088, "beta": 112.34}, "sites": [["Rb", "4e", 0, 0.3482, 0.25], ["Mn", "4e", 0, 0.686, 0.25], ["Ge", "4a", 0, 0, 0], ["Br", "4e", 0, 0.0771, 0.25], ["Br", "8f", 0.1179, 0.2068, 0.6061], ["Br", "8f", 0.188, 0.4295, 0.9477]], "relaxed_in": "r²SCAN+U+rVV10 (U = 1.7 eV on Mn)", "starting_structure": "a calculated one from the Alexandria database"}, "values": {"band_gap_eV": 3.17, "gap_type": "indirect", "valence_top_at": "zone-boundary point k = (0, 1, 0)", "conduction_bottom_at": "Γ", "least_direct_gap_eV": 3.33, "least_direct_gap_at": "Γ", "sizes_of_the_largest_moments_within_atomic_spheres_μB": {"Mn": 4.43}}, "ground_state": {"method": "r²SCAN+U+rVV10", "program": "dft", "energy_above_hull_meV_per_atom": 74, "band_gap_eV": 2.67, "magnetic_order": "antiferromagnetic"}, "run_times": {"this_property": ["HSE06 single point with band energies (16 atoms, 18 k-points, bands at 4 k-points, spin-polarised): 64 s on 16 vCPUs (Intel Xeon).", "PBEsol+U single point (16 atoms, 9 k-points, spin-polarised): 18 s on 4 vCPUs (Intel Xeon).", "HSE06 single point (16 atoms, 18 k-points, spin-polarised): 46 s on 16 vCPUs (Intel Xeon).", "Together these used 31 vCPU-minutes."]}}